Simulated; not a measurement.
{"formula": "Hf3CuGa3", "space_group": "C2/m", "property": "orbital make-up of the electronic states", "method": {"name": "r²SCAN, with Löwdin's projections of the states", "program": "our DFT code", "known_error": "In our tests on 61 crystals, our DFT code and VASP agreed within 0.05 eV on a centre and 1 point on a share nine times in ten, but another choice of orbitals often changes a share by 10 to 60% of itself, and typically moves a centre by 0.1 eV, or by 0.3 for an early metal's d and 0.7 for a metal's p."}, "notes": ["Our DFT code projects the states on free atoms' orbitals, made orthogonal by Löwdin's method, and our own script averages over energy, so counts and shares are approximate.", "A shell's centre is the mean energy of the middle 80% of its filled states, over all its element's atoms, and its marks are the means around their 10% and 90% points. Its count includes its share of the bonds, so a formally empty shell has one too.", "Energies are from the Fermi level, and states are counted down to −12 eV, or −17 for Hf 5d, Ga 4s and Ga 4p. A shell may have gaps between its marks, so its centre is a mean and needn't be a level. Weight in a distant band can pull a mark far out, and the centre too.", "Densities of states are of both spins, and are converged to about 5%, except beside narrow peaks and in dips. Those at the Fermi level are averaged over about 0.1 eV, so beside a steep edge they take in its tail.", "The rest of the states lies in shells that aren't named, such as most elements' outer s, or in no orbital, as between the atoms. Most metals' empty p shells aren't projected on, so their neighbours' counts and shares take in part of that weight.", "These states are calculated without spin–orbit coupling, which would split Hf 5d."], "structure": {"cell": {"a": 9.98, "b": 3.964, "c": 13.033, "beta": 109.34}, "sites": [["Hf", "4i", 0.0228, 0, 0.3756], ["Hf", "4i", 0.1064, 0, 0.9209], ["Hf", "4i", 0.2403, 0, 0.2243], ["Cu", "4i", 0.2629, 0, 0.6089], ["Ga", "4i", 0.3657, 0, 0.455], ["Ga", "4i", 0.3836, 0, 0.926], ["Ga", "4i", 0.4755, 0, 0.7693]], "relaxed_in": "r²SCAN", "starting_structure": "a calculated one from the Alexandria database"}, "values": {"filled_shells": {"Hf 5d": {"electrons_per_atom": 3.0, "centre_eV": -1.95, "lower_mark_eV": -6.0, "upper_mark_eV": -0.3}, "Cu 3d": {"electrons_per_atom": 9.6, "centre_eV": -3.61, "lower_mark_eV": -4.4, "upper_mark_eV": -2.6}, "Ga 4s": {"electrons_per_atom": 1.1, "centre_eV": -6.99, "lower_mark_eV": -9.4, "upper_mark_eV": -2.9}, "Ga 4p": {"electrons_per_atom": 2.5, "centre_eV": -2.85, "lower_mark_eV": -6.8, "upper_mark_eV": -0.8}}, "states_at_the_fermi_level_per_eV_per_atom": 0.62, "mean_states_per_eV_per_atom_in_ranges_from_the_fermi_level": {"−1.5 to 0 eV": 0.72, "−0.3 to 0 eV": 0.59, "0 to 0.3 eV": 0.47, "0 to 1.5 eV": 0.4}, "shares_at_the_fermi_level_percent": {"Hf 5d": 76, "Ga 4p": 14, "Cu 3d": 4, "Ga 4s": 1, "the rest": 5}, "states_at_the_fermi_level_per_eV_per_atom_of_its_element": {"Hf 5d": 1.11, "Cu 3d": 0.19, "Ga 4s": 0.012, "Ga 4p": 0.2}}, "ground_state": {"method": "r²SCAN", "program": "our DFT code", "energy_above_hull_meV_per_atom": 22, "magnetic_order": "none"}, "notes_on_the_results": {"notes": ["Within 1.5 eV of the Fermi level the density of states, per eV and atom and averaged over about 0.1 eV, is highest (0.96) at −1.30 eV. It stays above half of that from −2.28 to +0.13 eV, which reaches beyond those 1.5 eV. Within 1.5 eV of the Fermi level it is lowest (0.26) at the upper end of that range."]}, "run_times": {"this_property": ["Our DFT code, r²SCAN single point with density of states (14 atoms, 10×10×10 k-mesh, 18×18×18 k-mesh for the density of states): 8.0 min on 16 vCPUs (Intel Xeon)."]}}